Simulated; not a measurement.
{"formula": "Mo3Ir5", "space_group": "Amm2", "property": "plasma frequency and Fermi velocity", "method": {"name": "r²SCAN", "program": "The DFT code and BoltzTraP2 26.3.1", "known_error": "In our tests on 28 metals, its plasma frequencies missed the measured ones by 13% in the median and were mostly too high, most of all in the magnets Fe and FeSn, at 1.7 and 2.6 times the measured."}, "notes": ["BoltzTraP2 interpolated the bands from 2024 irreducible k-points. The sums over the Fermi surface are at 300 K, without spin–orbit coupling. The plasma frequency is Drude's, unscreened. All electrons are taken to have one mean free path λ, which isn't calculated. Correlations that make electrons heavier are left out."], "values": {"plasma_frequency_eV": 4.24, "rms_fermi_velocity_1e5_m_per_s": 3.97, "resistivity_times_mean_free_path_1e-16_ohm_m2": 12.5, "lowest_plasma_frequency_eV": 4.0, "highest_plasma_frequency_eV": 4.4, "resistivity_times_mean_free_path_along_best_axis_1e-16_ohm_m2": 11.4, "resistivity_times_mean_free_path_along_worst_axis_1e-16_ohm_m2": 13.1}, "structure": {"cell": {"a": 4.4, "b": 5.498, "c": 9.62}, "sites": [["Mo", "2a", 0, 0, 0], ["Mo", "2a", 0, 0, 0.4964], ["Mo", "2b", 0.5, 0, 0.6659], ["Ir", "2b", 0.5, 0, 0.1656], ["Ir", "4d", 0, 0.2468, 0.2449], ["Ir", "4e", 0.5, 0.2475, 0.914]], "relaxed_in": "r²SCAN", "starting_structure": "a calculated one, made by putting other elements into a structure from the Materials Project or the Crystallography Open Database and relaxing it with the learned potential PET-OMat"}, "ground_state": {"method": "r²SCAN", "program": "dft", "energy_above_hull_meV_per_atom": 3, "magnetic_order": "none"}, "notes_on_the_results": {"notes": ["The plasma frequency is 4.40 eV along c, 4.32 along a and 4.00 along b, with a root mean square of 4.24.", "The resistivity times λ is 11.4 × 10⁻¹⁶ Ω m² along a, 13.0 along c and 13.1 along b, with a harmonic mean of 12.5."]}, "run_times": {"this_property": ["r²SCAN single point with band energies (8 atoms, 360 k-points, bands at 120 k-points): 16 s on 4 vCPUs (AMD EPYC).", "r²SCAN single point with band energies, 7 runs (8 atoms, 360 k-points): from 11 s (bands at 295 k-points) to 33 s (bands at 1,012 k-points) on 16 vCPUs (AMD EPYC), summing to 2.4 min.", "BoltzTraP2, band interpolation and Boltzmann transport, 4 runs (8 atoms): from 11 s (8 bands, 120 irreducible k-points) to 34 s (9 bands, 2,024 irreducible k-points) on 4 vCPUs (Intel Xeon), summing to 76 s.", "Together these used 44 vCPU-minutes."]}}